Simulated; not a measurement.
{"formula": "ZnNi4O5", "space_group": "C2/m", "property": "surface energy and band edges", "of": {"face": "(1 0 1)", "termination": "ZnNi4O5, with ZnNi4O5 at 2.10 Å beneath it as cut"}, "method": {"name": "r²SCAN+U (U = 2.4 eV on Ni) on a slab, with HSE06 for the band edges that are marked so", "program": "our DFT code", "known_error": "Magnets with a gap are untested, and on ten faces of other crystals ionisation energies were on average 0.8 eV too low in r²SCAN and 0.4 eV off in HSE06, and up to 1.7 and 1.1 too low. No slab in those tests had a U."}, "notes": ["The slab was started in the crystal's magnetic order, and no other was tried at the face.", "The band edges are the crystal's own, and leave out the face's states in the gap.", "The moments are sizes, for each element's outermost atoms, however deep those lie. Each is within a sphere whose radius is about 0.4 of its atom's shortest bond, so a change in that bond at the face changes the value by that alone.", "The cut breaks 18.1 Ni–O (2.09 to 2.11 Å) and 4.5 Zn–O (2.11 Å) bonds per nm², for the two new faces together.", "With a U, the d or f electrons at a face may have several states, and no other was sought.", "The slab is bare and stoichiometric. A learned potential (PET-OMat) chose its cut and starting positions, from which r²SCAN+U relaxed it, with its middle held. A reconstruction may have been missed.", "The remaining notes are on the crystal's structure and ground state.", "In our tests on oxides of divalent Mn or Ni, the gap in r²SCAN with a U was mostly too narrow, by up to 1.8 eV.", "r²SCAN+U can choose the wrong magnetic order, or give one to a crystal that really has none."], "structure": {"cell": {"a": 9.851, "b": 2.973, "c": 7.268, "beta": 119.47}, "sites": [["Zn", "2a", 0, 0, 0], ["Ni", "4i", 0.2002, 0, 0.799], ["Ni", "4i", 0.4003, 0, 0.5996], ["O", "2c", 0, 0, 0.5], ["O", "4i", 0.2009, 0, 0.3021], ["O", "4i", 0.3989, 0, 0.1023]], "relaxed_in": "r²SCAN+U (U = 2.4 eV on Ni)", "starting_structure": "a calculated one from the Materials Project", "slab": {"atoms": 160, "thickness_A": 16.8, "surface_cell": {"a": 2.97, "b": 29.68, "gamma": 90.0}}}, "values": {"surface_energy_J_per_m2": 1.07, "ionisation_energy_eV": 5.11, "electron_affinity_eV": 2.23, "ionisation_energy_hse06_eV": 5.65, "electron_affinity_hse06_eV": 1.74, "gap_at_face_eV": 2.43, "filled_surface_states_above_valence_top_eV": 0.11, "empty_surface_states_below_conduction_bottom_eV": 0.33, "tensile_surface_stress_averaged_over_directions_N_per_m": 3.7, "outer_atoms_move_out_from_slab_middle_A": {"O": -0.01, "Ni": -0.04, "Zn": -0.02}, "moment_within_spheres_of_topmost_atoms_μB": {"Ni": 1.65}, "their_moment_within_spheres_in_the_crystal_μB": {"Ni": 1.67}}, "ground_state": {"method": "r²SCAN+U", "program": "our DFT code", "energy_above_hull_meV_per_atom": 25, "magnetic_order": "antiferromagnetic"}, "repeats": [{"of": "a slab", "report": ["VASP repeated this slab, with its atoms where our DFT code left them. Its figures, with our DFT code's in brackets, are: surface energy 1.08 J/m² (1.07 J/m²); surface stress 3.8 N/m (3.7 N/m); ionisation energy 5.02 eV (5.11 eV); electron affinity 2.16 eV (2.23 eV).", "Its runs were for 2 slabs together."], "run_times": {"this_calculation": ["Our DFT code, r²SCAN+U single point (20 atoms, 60 k-points, spin-polarised): 20 s on 4 vCPUs (Intel Xeon)."]}}], "run_times": {"this_property": ["The learned potential PET-OMat, first guess at the structure, which DFT may not use (20 atoms): 9 s on 4 vCPUs (Intel Xeon).", "The learned potential PET-OMat, screening and relaxations of candidate slabs, 6 runs: from 8 s (at most 96 atoms) to 2.8 min (at most 96 atoms, 8 faces) on 16 vCPUs, summing to 6.2 min.", "Our DFT code, r²SCAN+U relaxation in a fixed cell, 6 runs (spin-polarised, cell with vacuum, 4 steps): from 2.1 min (100 atoms, 6 k-points) to 4.3 min (220 atoms, 4 k-points) on 16 vCPUs, summing to 16 min.", "Our DFT code, r²SCAN+U single point, 12 runs (spin-polarised): from 17 s (20 atoms, 84 k-points) to 3.6 min (220 atoms, 6 k-points, cell with vacuum) on 16 vCPUs, summing to 18 min.", "Our DFT code, r²SCAN+U single point with band energies, 3 runs (spin-polarised, cell with vacuum): from 12 min (160 atoms, 7 k-points, bands at 19 k-points) to 25 min (220 atoms, 6 k-points, bands at 14 k-points) on 16 vCPUs (Intel Xeon), summing to 58 min.", "Our DFT code, r²SCAN+U single point with band energies (20 atoms, 60 k-points, bands at 1 k-point, spin-polarised): 30 s on 4 vCPUs (Intel Xeon).", "Our DFT code, HSE06 single point with band energies (20 atoms, 60 k-points, bands at 5 k-points, spin-polarised): 85 s on 16 vCPUs (Intel Xeon).", "Our DFT code, HSE06 single point, 3 runs (spin-polarised, cell with vacuum): from 5.8 min (140 atoms, 2 k-points) to 29 min (100 atoms, 5 k-points) on 16 vCPUs, summing to 43 min.", "Together these used 38 vCPU-hours.", "These runs were for 3 cuts of its faces together."]}}